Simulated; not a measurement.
{"formula": "ZrTa2", "space_group": "P6_3/mmc", "property": "relaxed structure and formation energy", "method": {"name": "r²SCAN", "program": "dft", "known_error": "On alloys and other crystals with few anions or none in our tests, it missed measured formation enthalpies by 0.05 eV per atom and volumes by 1.5% on average. Its competing phases and elements may have used any of our builds. Put on one zero, their energies agreed within 0.13 meV per atom in nine of ten, but about one magnetic run in fifty ended in another state."}, "notes": ["A learned potential took the relaxation's first steps, and DFT finished it. No distortion of lower symmetry was looked for, except any that an order of spins or orbitals brings, so the crystal may be unstable against one.", "The values with spin–orbit coupling rest on a further run, with no atom moved. All the others leave it out.", "The hull is built from a list of measured and predicted phases of these elements, in the same method. Most of those were relaxed by a learned potential and then loosely by DFT, which in a few left the potential's cell as it was.", "In our tests the cohesive energies of 22 transition metals missed by 0.4 eV per atom on average, and a compound carries its elements' errors in proportion.", "The states at the Fermi level are averaged over about 0.1 eV.", "A label such as Ta1 counts that element's sites, in the structure's order.", "The formation energy is relative to ω-Zr (lower in r²SCAN than its usual form) and bcc Ta.", "Our list of phases has no other structure of this formula, so none was compared."], "caution": "Some of these results are doubtful; see the notes after them.", "structure": {"cell": {"a": 5.573, "c": 8.943}, "sites": [["Zr", "4f", "1/3", "2/3", 0.0634], ["Ta", "2a", 0, 0, 0], ["Ta", "6h", 0.8296, 0.6592, 0.25]], "relaxed_in": "r²SCAN", "before_relaxation": {"source": "a calculated one from the Open Quantum Materials Database", "space_group": "P6_3/mmc", "cell": {"a": 5.578, "c": 8.999}, "sites": [["Zr", "4f", "1/3", "2/3", 0.0634], ["Ta", "2a", 0, 0, 0], ["Ta", "6h", 0.8295, 0.659, 0.25]]}}, "values": {"formation_energy_eV_per_atom": 0.056, "energy_above_hull_meV_per_atom": 62, "cohesive_energy_eV_per_atom": 7.15, "band_gap_eV": 0.0, "states_at_fermi_level_per_eV_per_atom": 1.54, "unenhanced_sommerfeld_coefficient_mJ_per_K2_per_mol_of_atoms": 3.62, "density_g_per_cm3": 12.51, "volume_Å3_per_atom": 20.04, "magnetic_order": "none", "formation_energy_with_spin_orbit_eV_per_atom": 0.05, "band_gap_with_spin_orbit_eV": 0.0, "states_at_fermi_level_with_spin_orbit_per_eV_per_atom": 1.35, "dimensions_of_bonding": 3, "is_polar": false, "nearest_neighbours_Å": {"Ta–Ta": 2.72, "Zr–Ta": 3.21}, "neighbours": {"Zr": "12 Ta (3 at 3.21, 6 at 3.25 and 3 at 3.27 Å) and 4 Zr (1 at 3.34 and 3 at 3.41 Å)", "Ta1": "6 Ta at 2.78 Å and 6 Zr at 3.27 Å [icosahedron]", "Ta2": "6 Ta (2 at 2.72, 2 at 2.78 and 2 at 2.85 Å) and 6 Zr (2 at 3.21 and 4 at 3.25 Å) [icosahedron]"}, "lowest_mixture_of_other_formulas": [{"formula": "Ta", "space_group": "P-42_1m", "share_of_atoms": 0.667, "formation_energy_eV_per_atom": -0.01, "lies_below_the_elements_reference": true, "structure_is_from": "the Materials Project"}, {"formula": "Zr", "share_of_atoms": 0.333}], "energy_above_that_mixture_meV_per_atom": 62}, "notes_on_the_results": {"notes": ["The relaxed crystal is itself among the listed phases, one built by analogy with a form of ZrV₂.", "No lower state came from starting with parallel or opposed spins.", "Spin–orbit coupling's change in the states at the Fermi level is so large that it may come from a sharp peak in the density of states, and is then unreliable."]}, "run_times": {"relaxation_and_ground_state": ["The learned potential PET-MAD, first guess at the structure, which DFT may not use (12 atoms): 12 s on 4 vCPUs (AMD EPYC).", "r²SCAN single point, 15 runs (12 atoms): from 12 s (196 k-points, light settings) to 38 s (196 k-points, spin-polarised, light settings) on 4 vCPUs (AMD EPYC), summing to 6.0 min.", "r²SCAN single point, 3 runs (spin-polarised, light settings): from 21 s (12 atoms, 196 k-points) to 33 s (24 atoms, 96 k-points) on 16 vCPUs (AMD EPYC), summing to 82 s.", "r²SCAN relaxation (12 atoms, 196 k-points, 5 steps): 9 s on 16 vCPUs (AMD EPYC).", "r²SCAN single point with band energies (12 atoms, 245 k-points, bands at 95 k-points): 11 s on 16 vCPUs (AMD EPYC).", "r²SCAN single point with density of states (12 atoms, 108 k-points, 864-point k-mesh for the density of states): 21 s on 4 vCPUs (AMD EPYC).", "r²SCAN+SOC single point with density of states (12 atoms, 108 k-points, 864-point k-mesh for the density of states): 22 s on 16 vCPUs (AMD EPYC).", "Together these used 59 vCPU-minutes."]}}